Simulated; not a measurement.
{"material": "amorphous Zn₆₆In₂₉Si₅ oxide", "nominal_atomic_percent": {"In": 13.21, "O": 54.44, "Si": 2.28, "Zn": 30.07}, "how_its_cells_were_made": "The learned potential PET-MAD-S 1.6 cooled 6 melts of about 101 atoms (starting temperature 2700 to 3200 K) at 60 to 210 K/ps, with its pressure corrected to DFT's, to 45% of their starting temperature, and then to 300 K in a few ps. VASP, in r²SCAN+rVV10 without spin, then relaxed each glass's atoms and volume at 0 K. Springs kept the hot anions from pairing. So fast a quench leaves more disorder than a real glass has, and the composition may really crystallise or unmix.", "cell": "Number 6 of 6. One cell's values scatter about the glass's.", "atoms_in_the_cell": {"In": 12, "O": 54, "Si": 3, "Zn": 30}, "structure": {"method": "A learned potential's quench, last relaxed in r²SCAN+rVV10 by our DFT code.", "cubic_cell_side_angstrom": 10.681, "positions_angstrom": {"In": [[2.57, 8.2, 0.33], [5.39, 2.17, 5.52], [2.68, 4.79, 4.81], [5.44, 6.29, 5.66], [5.0, 5.51, 10.66], [5.98, 9.28, 4.98], [0.64, 9.82, 5.86], [6.62, 2.59, 10.61], [0.68, 0.29, 8.9], [4.99, 4.12, 7.88], [2.08, 2.02, 3.82], [0.48, 7.46, 8.42]], "O": [[3.14, 0.33, 2.85], [3.0, 2.08, 10.66], [10.16, 0.69, 7.07], [3.45, 6.32, 1.13], [8.15, 2.03, 1.26], [8.65, 4.83, 4.4], [6.86, 10.24, 3.23], [5.3, 1.0, 0.76], [0.7, 0.71, 4.55], [8.94, 1.65, 4.22], [9.23, 9.5, 4.93], [4.82, 10.06, 8.7], [0.16, 7.87, 6.43], [2.1, 0.04, 7.38], [7.65, 9.15, 10.01], [2.45, 7.79, 8.93], [9.47, 10.05, 1.53], [0.56, 7.38, 0.49], [3.33, 2.71, 5.46], [5.8, 2.57, 3.51], [4.71, 8.66, 0.77], [8.6, 6.49, 10.6], [4.51, 8.82, 3.45], [7.27, 1.84, 6.4], [1.31, 5.73, 3.32], [2.09, 10.23, 10.39], [10.64, 5.56, 8.8], [9.27, 7.47, 2.66], [8.35, 7.45, 7.93], [4.41, 5.75, 3.95], [3.66, 5.45, 6.72], [3.6, 4.42, 9.46], [1.37, 4.13, 0.18], [10.09, 1.56, 9.93], [2.01, 8.69, 2.46], [6.57, 4.37, 9.32], [3.14, 3.5, 2.79], [2.53, 9.35, 5.04], [6.52, 6.1, 2.32], [7.7, 9.87, 7.38], [0.87, 3.59, 4.86], [9.48, 3.33, 7.02], [5.49, 6.83, 9.12], [4.7, 2.1, 7.81], [4.79, 8.09, 6.48], [7.43, 1.27, 9.28], [0.68, 1.84, 2.07], [6.18, 4.4, 6.14], [1.71, 2.86, 8.47], [7.13, 7.5, 5.1], [9.75, 4.52, 1.62], [5.46, 3.86, 1.12], [10.0, 9.22, 8.96], [5.07, 0.14, 5.91]], "Si": [[8.38, 8.98, 8.55], [2.98, 9.48, 3.51], [2.41, 3.38, 9.87]], "Zn": [[3.74, 9.72, 6.96], [8.12, 5.49, 1.45], [8.56, 9.25, 3.11], [10.36, 4.57, 3.58], [5.47, 10.07, 1.86], [1.83, 0.71, 1.15], [4.35, 2.31, 1.85], [10.11, 0.66, 2.99], [5.6, 4.44, 3.03], [3.98, 0.49, 9.97], [2.86, 1.84, 7.15], [10.08, 2.74, 0.88], [8.57, 0.4, 0.1], [9.36, 8.21, 0.62], [2.24, 4.91, 1.78], [10.38, 2.17, 5.6], [8.87, 1.91, 8.19], [0.56, 7.37, 2.59], [8.9, 7.89, 6.04], [3.84, 7.07, 7.92], [4.72, 7.15, 2.42], [5.7, 8.71, 9.77], [0.3, 4.04, 7.85], [7.43, 1.63, 3.03], [8.01, 3.69, 5.79], [10.54, 5.56, 0.06], [7.53, 6.09, 9.05], [6.19, 0.57, 7.85], [7.99, 6.46, 3.73], [8.45, 0.39, 5.82]]}}, "density": {"method": "The volume that VASP's r²SCAN+rVV10 gave after the learned potential's quench.", "known_error": "It was 4% from the measured density (root mean square) in 45 oxide glasses and dense films.", "g_per_cm3": 5.84}, "thermal_conductivity": {"method": "Calculated by the harmonic theory of Allen and Feldman, in r²SCAN+rVV10 without spin, by our plane-wave PAW DFT code. That relaxed the cell's atoms again at its volume, to 0.003 eV/Å, and found its force constants by perturbation theory, at 500 eV and Γ. They were interpolated to 4×4×4 wavevectors, with the long-ranged forces of the Born charges. A mode's diffusivity sums its couplings to the others by the heat flux, and we gave that sum's delta function a Gaussian's standard deviation of 0.94 meV, which is four spacings of the lower half of the modes. The modes have Bose–Einstein statistics, and the structure is frozen at every temperature. Anharmonicity, the long free paths of sound waves, any electrons' heat and a film's interfaces are left out.", "known_error": "It usually reads low, and it failed its check on films. For about 55 bulk oxide glasses at room temperature, it gave a median 0.8 of the measured value, and 0.65 to 1.1 for eight in ten. About a quarter of those were measured as diffusivities, which we multiplied by our own heat capacities. For 19 oxide and nitride films the median was 0.8 too, but that range was 0.5 to 1.6, and it predicted the changes between one laboratory's films no better than assuming none. In–Zn and In–Ga–Zn oxides read 0.45 to 0.75, and no oxide of Hf or Zr could be checked. Other temperatures are nearly unchecked, and the cold values can be much lower still, as Si₃N₄'s was at 100 K.", "cautions": ["Some of these results are doubtful; see the notes after them."], "at_300_k_w_per_m_k": 0.731, "along_x_y_and_z_at_300_k_w_per_m_k": [0.73, 0.737, 0.727], "by_temperature_w_per_m_k": {"100 K": 0.431, "150 K": 0.557, "200 K": 0.639, "250 K": 0.694, "300 K": 0.731, "400 K": 0.775, "500 K": 0.799, "600 K": 0.812}, "notes_on_the_results": {"cautions": ["In this cell, the Bragg reflections are near or over our limit for a glass, so there may be some crystalline order."]}}, "dielectric_response": {"method": "Perturbation theory in r²SCAN+rVV10 by our DFT code, on a shifted 2×2×2 mesh, with the ions' part from the harmonic modes at Γ. One soft mode can dominate that part in a cell.", "known_error": "These weren't themselves checked against measurements. In 356 oxide cells both constants were a median 2% above those of a method in VASP, whose static constant erred by about 25% against measured oxides. That one was 1.6 to 1.8 times too high for five of nine films with much La or Zr, and only 0.4 to 0.6 of the four highest measured constants, those of Nb₂O₅, SrTa₂O₆, LaLuO₃ and a bismuth borate.", "electronic_dielectric_constant": 4.24, "static_dielectric_constant": 13.7, "mean_born_charges_e": {"In": 3.17, "O": -2.07, "Si": 3.22, "Zn": 2.13}}, "notes_on_the_results": {"remarks": ["1 of the 6 melts showed Bragg peaks at first, and ended amorphous only when cooled again, faster."]}, "run_times": ["r²SCAN+rVV10 relaxation, perturbation theory with a field and Allen–Feldman sums in our DFT code (99 atoms): 708 s on 16 vCPUs (AMD EPYC)."]}